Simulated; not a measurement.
{"material": "amorphous Mg₀.₅Si₀.₅O₁.₂₉N₀.₁₄ on monolayer WS₂", "family": "amorphous insulators on monolayer channels", "design": {"channel": "WS2", "host": "Si", "guest": "Mg", "share": 0.5, "nitrogen": 0.1}, "what": "one periodic stack of amorphous Mg₀.₅Si₀.₅O₁.₂₉N₀.₁₄ and monolayer WS₂, with two interfaces", "formula": "Mg28W12H8N8O76S24Si28", "method": "A stack is periodic, with one perfect trigonal prismatic sheet of 12 formula units between the two faces of a film of the insulator. The film was melted and quenched alone by the learned potential PET-MAD, with every mass set to 25 u, and four hydrogens on each face, which extra anions balance (two H₂O in an oxide). Restraints kept it within 21 Å, the anions apart, and each hydrogen on an anion near its face. That potential, with D3's dispersion, laid the sheet on the film and set the stack's height. Then r²SCAN+rVV10 relaxed its atoms for up to about eight steps at Γ, and r²SCAN at one other k-point lined up the sheet and the film's middle by the potentials at their atoms. The insulator's edges are medians over 6 cells of the glass alone, which PET-MAD quenched and r²SCAN relaxed. They are from PBE0 with 1/ε∞ of exact exchange, in one snapshot of PET-MAD's zero-point and 300 K vibrations. The sheet is cut from the 2H crystal, as r²SCAN+rVV10 relaxes that. Its edges are the free sheet's in HSE06, each moved as spin–orbit coupling moves r²SCAN's. The code is our DFT code, but for the crystal, the spin–orbit shifts and the glass's ε∞, which are VASP's. VASP is version 6.6.1, in our patched build r9 for the channel, and its unpatched build for the permittivity. Stacks and cells of the glass are tested by their structures, with limits of our own, and those that fail are left out of the means. A stack fails if its film flew apart in the melt, if its film is polarised, if it holds a molecule of N₂, or if it partly crystallised. A cell of the glass fails for either of the last two reasons, and also counts as partly crystallised if neighbouring cations' bond-order vectors q₆ overlap by over 0.5 on average. One with a bond between two anions is also run in r²SCAN on 2×2×2 k-points, and fails unless it has a gap of at least 0.5 eV there. Any that fail several tests are counted under only one. The method's own check against measurements was made without these tests. A film counts as polarised if its ions' formal charges, such as −2 for O, add up to a dipole of over 15 e Å, or if its potential varies by over 1 eV with depth. That potential is r²SCAN's at the atoms, less the bulk glass's, averaged over each of six layers 3 Å deep, and without the part that the two surfaces share in the median of this design's films.", "check_against_measurements": {"summary": "This method failed its check, against 20 barriers for holes by photoemission on MoS₂ and WS₂ of one or more layers. A change of insulator was 1.31 eV off (root mean square), where 0.5 was allowed and predicting no change gives 1.28. The values were 1.0 eV off, and the worst, one each of TiO₂ and ZnO, 2.5 eV. Three changes of channel on silica were 0.95 eV off, against 0.57. Six conduction edges by internal photoemission were from 0.4 eV too low to 1.4 eV too high. These figures are from before hydrogen was tethered to the anions in the melt. The channel's gap, which the barrier for electrons subtracts, is unchecked, as are the density, the permittivity and the bonds.", "properties": {}}, "caveats": ["A stack has a gap if r²SCAN gives it over 0.3 eV at its one k-point. The others are averaged in, and the mean is unsound if they are the majority.", "By our own rule, a cell is partly crystallised if its cations' strongest Bragg peak is over half a perfect crystal's. Glassy ones have 0.15 to 0.4 of it, and some lie between.", "The hybrid's gaps of these glasses can miss those of real films by about 2 eV either way. Silica's is 9.9 eV against a measured 8.9 (Afanas'ev and Stesmans, 2000).", "The quick quench leaves defects in some films, such as molecules of water, or silicon with under four anions."], "caution": "Some of these results are doubtful; see the notes after them.", "against_photoemission": "This very pair wasn't compared. In the check's SiO₂ on monolayer WS₂, the barrier for holes is 0.97 eV above one group's measured value. In the check's SiO₂ on multilayer WS₂, the insulator's conduction edge over the channel's valence edge is 0.59 eV above one group's measured value, and the barrier for holes is 0.85 eV above one group's measured value. Nitrogen moves the valence edge, and this design may miss by another amount.", "this_stack": {"electron_barrier_ev": 1.775, "hole_barrier_ev": 2.839, "r2scan_gap_at_one_k_point_ev": 2.447}, "mean_of_all_stacks": {"electron_barrier_ev": 2.071, "hole_barrier_ev": 2.54, "percent_with_a_gap": 100.0}, "stacks_in_the_mean": "4 of 16", "partly_crystallised": false, "strongest_bragg_peak_of_the_cations": 0.146, "closest_pair_across_without_hydrogen": {"atoms": "S–O", "angstrom": 2.98}, "hydrogens_on_no_anion": 0, "oxygens_with_two_or_more_hydrogens": 0, "silicons_with_under_four_anions": 0, "quench_ps": 14.7, "structure_from_learned_potential": {"lattice_angstrom": [[10.97, 0.0, 0.0], [-5.485, 9.5, 0.0], [0.0, 0.0, 25.157]], "sites_fractional": [["W", 0.1848, 0.6995, 0.0565], ["S", 0.8516, 0.3667, 0.9946], ["S", 0.8508, 0.3656, 0.1191], ["W", 0.3512, 0.0326, 0.0571], ["S", 0.0166, 0.6989, 0.9947], ["S", 0.0181, 0.6994, 0.1184], ["W", 0.1838, 0.1989, 0.058], ["S", 0.8506, 0.8645, 0.9949], ["S", 0.8521, 0.8668, 0.1192], ["W", 0.3504, 0.5323, 0.0576], ["S", 0.0194, 0.2007, 0.9954], ["S", 0.0167, 0.1995, 0.1194], ["W", 0.5177, 0.8663, 0.0565], ["S", 0.1847, 0.5318, 0.9947], ["S", 0.184, 0.534, 0.1186], ["W", 0.5173, 0.3656, 0.058], ["S", 0.1841, 0.0334, 0.9951], ["S", 0.1839, 0.0317, 0.1193], ["W", 0.6847, 0.6992, 0.0578], ["S", 0.3503, 0.3643, 0.9964], ["S", 0.3503, 0.3664, 0.1201], ["W", 0.8526, 0.0325, 0.0565], ["S", 0.518, 0.699, 0.9957], ["S", 0.5174, 0.7002, 0.1193], ["W", 0.6843, 0.2005, 0.0564], ["S", 0.3515, 0.8666, 0.9945], ["S", 0.3511, 0.8657, 0.1188], ["W", 0.8501, 0.5319, 0.0572], ["S", 0.517, 0.2004, 0.9949], ["S", 0.518, 0.1986, 0.1194], ["W", 0.0175, 0.8658, 0.0568], ["S", 0.6828, 0.5323, 0.9959], ["S", 0.6844, 0.5326, 0.12], ["W", 0.0176, 0.3664, 0.0572], ["S", 0.6854, 0.0327, 0.9944], ["S", 0.6872, 0.035, 0.1173], ["O", 0.7265, 0.8101, 0.7172], ["Si", 0.0336, 0.0731, 0.3635], ["Si", 0.171, 0.7064, 0.5811], ["O", 0.5327, 0.1033, 0.7887], ["Mg", 0.9983, 0.3719, 0.3619], ["Mg", 0.8416, 0.1665, 0.6357], ["Mg", 0.0207, 0.7232, 0.8269], ["N", 0.3447, 0.7407, 0.5802], ["Mg", 0.2785, 0.4882, 0.8338], ["O", 0.0732, 0.9447, 0.5174], ["O", 0.0427, 0.6926, 0.3293], ["O", 0.6217, 0.9704, 0.6576], ["O", 0.8046, 0.3377, 0.6348], ["O", 0.0926, 0.6726, 0.5246], ["O", 0.3964, 0.6391, 0.2654], ["Mg", 0.2997, 0.7191, 0.7607], ["O", 0.5268, 0.1317, 0.3353], ["Mg", 0.8125, 0.1412, 0.4234], ["O", 0.6483, 0.7253, 0.3534], ["O", 0.8438, 0.992, 0.2346], ["O", 0.1999, 0.5047, 0.7527], ["O", 0.9914, 0.2561, 0.5783], ["Si", 0.6992, 0.8744, 0.6618], ["O", 0.1987, 0.8748, 0.595], ["Si", 0.6759, 0.1421, 0.3223], ["O", 0.3843, 0.7016, 0.8323], ["Si", 0.7613, 0.4209, 0.8433], ["N", 0.1492, 0.2309, 0.728], ["O", 0.0812, 0.896, 0.6999], ["Si", 0.2368, 0.2047, 0.7771], ["N", 0.6546, 0.9729, 0.3185], ["O", 0.0773, 0.04, 0.423], ["O", 0.8599, 0.9993, 0.6491], ["O", 0.8218, 0.5222, 0.5021], ["Mg", 0.9881, 0.5076, 0.4812], ["Si", 0.608, 0.8446, 0.3672], ["O", 0.3453, 0.9238, 0.6944], ["O", 0.6264, 0.2723, 0.4628], ["Si", 0.7187, 0.8824, 0.4805], ["O", 0.3819, 0.2186, 0.5297], ["O", 0.2891, 0.0938, 0.7524], ["O", 0.2654, 0.4434, 0.6542], ["Mg", 0.5592, 0.5285, 0.8445], ["Mg", 0.5492, 0.0269, 0.7204], ["Mg", 0.9907, 0.7261, 0.6589], ["O", 0.788, 0.5931, 0.6813], ["O", 0.0841, 0.3593, 0.8448], ["Si", 0.329, 0.3098, 0.3601], ["O", 0.8019, 0.1872, 0.7752], ["O", 0.181, 0.8053, 0.7753], ["Si", 0.9745, 0.2171, 0.5168], ["O", 0.1506, 0.1255, 0.8307], ["Mg", 0.5927, 0.2946, 0.384], ["Si", 0.2274, 0.5376, 0.267], ["O", 0.931, 0.0557, 0.8885], ["O", 0.9068, 0.9464, 0.7923], ["O", 0.8433, 0.6849, 0.7759], ["O", 0.3739, 0.4374, 0.565], ["Si", 0.0867, 0.9321, 0.583], ["Si", 0.5402, 0.8179, 0.8131], ["Si", 0.1346, 0.7573, 0.2756], ["O", 0.2432, 0.8628, 0.3968], ["N", 0.6591, 0.9314, 0.4259], ["O", 0.5529, 0.4593, 0.4959], ["Mg", 0.7157, 0.6223, 0.6153], ["Si", 0.4805, 0.3776, 0.5538], ["O", 0.1897, 0.164, 0.3338], ["Mg", 0.3372, 0.3043, 0.4658], ["O", 0.7813, 0.2579, 0.3662], ["Si", 0.4301, 0.7926, 0.5195], ["Mg", 0.9713, 0.3741, 0.7888], ["N", 0.6006, 0.408, 0.6007], ["O", 0.3871, 0.2244, 0.398], ["O", 0.5685, 0.2234, 0.6877], ["Mg", 0.7939, 0.7077, 0.3962], ["O", 0.0886, 0.5676, 0.4103], ["O", 0.1746, 0.4828, 0.3265], ["Si", 0.7813, 0.797, 0.774], ["O", 0.9725, 0.7269, 0.4249], ["O", 0.7833, 0.7799, 0.4704], ["Mg", 0.2882, 0.5747, 0.3993], ["O", 0.5652, 0.9235, 0.2241], ["Mg", 0.5031, 0.2487, 0.7571], ["Si", 0.7228, 0.0165, 0.2537], ["O", 0.693, 0.416, 0.7775], ["Si", 0.9568, 0.4554, 0.6633], ["O", 0.6938, 0.4943, 0.4067], ["Mg", 0.5023, 0.1349, 0.5166], ["Si", 0.6804, 0.4416, 0.4681], ["O", 0.5088, 0.8437, 0.7529], ["Si", 0.0017, 0.9912, 0.8481], ["O", 0.6362, 0.9715, 0.8432], ["O", 0.36, 0.6892, 0.4686], ["O", 0.0054, 0.3414, 0.6829], ["O", 0.7469, 0.1788, 0.2621], ["O", 0.6931, 0.4923, 0.8762], ["O", 0.1297, 0.08, 0.6106], ["O", 0.9694, 0.1756, 0.3736], ["O", 0.2923, 0.3942, 0.4056], ["O", 0.2849, 0.8947, 0.2877], ["O", 0.928, 0.5144, 0.8304], ["O", 0.9419, 0.9217, 0.337], ["O", 0.717, 0.2598, 0.8603], ["O", 0.9406, 0.3081, 0.4756], ["O", 0.5635, 0.1396, 0.5907], ["O", 0.4081, 0.5004, 0.8894], ["O", 0.1641, 0.6413, 0.2472], ["O", 0.6416, 0.7363, 0.8142], ["O", 0.0323, 0.7963, 0.2383], ["Mg", 0.0398, 0.0488, 0.6838], ["O", 0.7128, 0.6662, 0.2515], ["Si", 0.8053, 0.5426, 0.7388], ["O", 0.1279, 0.2153, 0.5028], ["O", 0.596, 0.8271, 0.5266], ["Mg", 0.936, 0.7296, 0.5018], ["Si", 0.2257, 0.9298, 0.7307], ["Mg", 0.4311, 0.9444, 0.6209], ["Mg", 0.193, 0.2865, 0.5953], ["Si", 0.6261, 0.2807, 0.6285], ["Si", 0.0916, 0.717, 0.3924], ["O", 0.6156, 0.7278, 0.6276], ["N", 0.393, 0.3464, 0.7996], ["Mg", 0.4087, 0.866, 0.4267], ["Si", 0.6756, 0.1298, 0.8172], ["Mg", 0.4072, 0.6012, 0.611], ["Mg", 0.5401, 0.5921, 0.2926], ["Mg", 0.8788, 0.8499, 0.2653], ["Mg", 0.4286, 0.8307, 0.2849], ["O", 0.1662, 0.4062, 0.2252], ["O", 0.0121, 0.8608, 0.8686], ["Mg", 0.3169, 0.0345, 0.3481], ["O", 0.4403, 0.9413, 0.5], ["N", 0.8773, 0.0419, 0.4968], ["O", 0.9318, 0.7892, 0.5944], ["O", 0.4325, 0.7678, 0.3638], ["Si", 0.169, 0.3853, 0.7066], ["N", 0.067, 0.6025, 0.632], ["O", 0.9273, 0.5007, 0.7247], ["O", 0.4372, 0.401, 0.3156], ["Si", 0.034, 0.0457, 0.4828], ["H", 0.0298, 0.7732, 0.2006], ["H", 0.7117, 0.6213, 0.2184], ["H", 0.1388, 0.3154, 0.2401], ["H", 0.5573, 0.9136, 0.1859], ["H", 0.83, 0.0137, 0.8874], ["H", 0.0456, 0.2777, 0.8673], ["H", 0.4231, 0.566, 0.9173], ["H", 0.3898, 0.3078, 0.8373]]}, "structure_after_r2scan": {"lattice_angstrom": [[10.97, 0.0, 0.0], [-5.485, 9.5, 0.0], [0.0, 0.0, 25.157]], "sites_fractional": [["W", 0.2361, 0.7203, 0.0551], ["S", 0.9025, 0.387, 0.9933], ["S", 0.9025, 0.3862, 0.1185], ["W", 0.4023, 0.0537, 0.0557], ["S", 0.0679, 0.7194, 0.9932], ["S", 0.0699, 0.7204, 0.1176], ["W", 0.2356, 0.2199, 0.0565], ["S", 0.9014, 0.8857, 0.9936], ["S", 0.9035, 0.8875, 0.1186], ["W", 0.4018, 0.5524, 0.0561], ["S", 0.0699, 0.2203, 0.9935], ["S", 0.0681, 0.2195, 0.1184], ["W", 0.5689, 0.8875, 0.0556], ["S", 0.2355, 0.5527, 0.9933], ["S", 0.2357, 0.5544, 0.1178], ["W", 0.5689, 0.3865, 0.057], ["S", 0.2353, 0.054, 0.9934], ["S", 0.2355, 0.0527, 0.1183], ["W", 0.7367, 0.7203, 0.0567], ["S", 0.4029, 0.385, 0.9946], ["S", 0.4017, 0.3867, 0.1193], ["W", 0.9027, 0.0533, 0.0557], ["S", 0.5699, 0.72, 0.9939], ["S", 0.5685, 0.7202, 0.1182], ["W", 0.7358, 0.2206, 0.0557], ["S", 0.4028, 0.8876, 0.9928], ["S", 0.4011, 0.8865, 0.1176], ["W", 0.9021, 0.5528, 0.0562], ["S", 0.569, 0.2215, 0.9936], ["S", 0.5689, 0.2188, 0.1187], ["W", 0.0687, 0.8868, 0.0555], ["S", 0.7354, 0.5535, 0.9947], ["S", 0.7365, 0.5535, 0.1192], ["W", 0.069, 0.3865, 0.056], ["S", 0.736, 0.0539, 0.9932], ["S", 0.7366, 0.0544, 0.1176], ["O", 0.7098, 0.8007, 0.7166], ["Si", 0.0218, 0.0668, 0.3656], ["Si", 0.1569, 0.7014, 0.582], ["O", 0.5168, 0.0991, 0.7901], ["Mg", 0.9905, 0.3661, 0.3611], ["Mg", 0.8263, 0.1618, 0.6363], ["Mg", 0.0082, 0.7209, 0.8284], ["N", 0.3303, 0.7353, 0.5806], ["Mg", 0.2635, 0.4857, 0.8316], ["O", 0.059, 0.9393, 0.519], ["O", 0.0339, 0.6909, 0.329], ["O", 0.6051, 0.9635, 0.658], ["O", 0.7899, 0.333, 0.6362], ["O", 0.0777, 0.6669, 0.5257], ["O", 0.3885, 0.6351, 0.2648], ["Mg", 0.2883, 0.7188, 0.7595], ["O", 0.518, 0.1284, 0.3331], ["Mg", 0.7991, 0.1387, 0.4233], ["O", 0.6361, 0.7205, 0.3541], ["O", 0.84, 0.9842, 0.2374], ["O", 0.1899, 0.5031, 0.752], ["O", 0.9759, 0.2521, 0.5792], ["Si", 0.6834, 0.8682, 0.6618], ["O", 0.1844, 0.8696, 0.5961], ["Si", 0.6665, 0.137, 0.3206], ["O", 0.3699, 0.7003, 0.832], ["Si", 0.7444, 0.4157, 0.8442], ["N", 0.135, 0.2275, 0.7284], ["O", 0.0667, 0.8915, 0.701], ["Si", 0.2211, 0.2007, 0.7779], ["N", 0.6459, 0.9685, 0.3187], ["O", 0.0706, 0.0406, 0.4254], ["O", 0.8442, 0.9943, 0.6497], ["O", 0.8083, 0.5165, 0.5014], ["Mg", 0.9762, 0.5042, 0.4806], ["Si", 0.5971, 0.8405, 0.3678], ["O", 0.3308, 0.918, 0.696], ["O", 0.6138, 0.2667, 0.4612], ["Si", 0.7062, 0.8781, 0.4811], ["O", 0.369, 0.2124, 0.5295], ["O", 0.2742, 0.0894, 0.7536], ["O", 0.2499, 0.4374, 0.6536], ["Mg", 0.543, 0.5253, 0.8458], ["Mg", 0.5375, 0.0262, 0.721], ["Mg", 0.9751, 0.7206, 0.6608], ["O", 0.7719, 0.5838, 0.6822], ["O", 0.0686, 0.3589, 0.8441], ["Si", 0.3152, 0.3018, 0.3594], ["O", 0.7837, 0.1812, 0.7741], ["O", 0.1667, 0.8014, 0.7766], ["Si", 0.9598, 0.2126, 0.5177], ["O", 0.1338, 0.1217, 0.8313], ["Mg", 0.5828, 0.2924, 0.3816], ["Si", 0.2191, 0.5329, 0.2668], ["O", 0.908, 0.0513, 0.886], ["O", 0.8921, 0.9436, 0.7901], ["O", 0.8274, 0.68, 0.7762], ["O", 0.361, 0.4322, 0.5646], ["Si", 0.072, 0.9267, 0.5847], ["Si", 0.5268, 0.8154, 0.8137], ["Si", 0.1264, 0.7517, 0.2753], ["O", 0.234, 0.859, 0.3964], ["N", 0.6472, 0.9277, 0.4265], ["O", 0.539, 0.4519, 0.4947], ["Mg", 0.7018, 0.6172, 0.6162], ["Si", 0.4674, 0.3726, 0.5531], ["O", 0.1744, 0.157, 0.3339], ["Mg", 0.3227, 0.2922, 0.4647], ["O", 0.7726, 0.255, 0.3638], ["Si", 0.4167, 0.787, 0.52], ["Mg", 0.9528, 0.3688, 0.7884], ["N", 0.587, 0.4029, 0.6001], ["O", 0.3756, 0.2165, 0.3962], ["O", 0.5525, 0.2191, 0.6882], ["Mg", 0.7866, 0.7079, 0.3956], ["O", 0.0795, 0.5641, 0.4099], ["O", 0.1682, 0.4796, 0.3267], ["Si", 0.7661, 0.7921, 0.7736], ["O", 0.9629, 0.7217, 0.4254], ["O", 0.7729, 0.7774, 0.4704], ["Mg", 0.2799, 0.5705, 0.3992], ["O", 0.5644, 0.9087, 0.2211], ["Mg", 0.4867, 0.2438, 0.7578], ["Si", 0.7163, 0.0078, 0.2538], ["O", 0.6768, 0.4105, 0.7785], ["Si", 0.9427, 0.4509, 0.6641], ["O", 0.6826, 0.4908, 0.4057], ["Mg", 0.4919, 0.1307, 0.5167], ["Si", 0.6676, 0.4361, 0.4669], ["O", 0.4993, 0.8434, 0.7533], ["Si", 0.9829, 0.9883, 0.8472], ["O", 0.6232, 0.9686, 0.8443], ["O", 0.3479, 0.6844, 0.4688], ["O", 0.991, 0.337, 0.6838], ["O", 0.7334, 0.1675, 0.2597], ["O", 0.6706, 0.4805, 0.8777], ["O", 0.1148, 0.0748, 0.6121], ["O", 0.9563, 0.1685, 0.3748], ["O", 0.2794, 0.3856, 0.4055], ["O", 0.2779, 0.8883, 0.2867], ["O", 0.9105, 0.5117, 0.8307], ["O", 0.9289, 0.9119, 0.3413], ["O", 0.7068, 0.2562, 0.8605], ["O", 0.9266, 0.3033, 0.4759], ["O", 0.5518, 0.1354, 0.5912], ["O", 0.3912, 0.5017, 0.8891], ["O", 0.1518, 0.6329, 0.2471], ["O", 0.6282, 0.7337, 0.8146], ["O", 0.0251, 0.7939, 0.239], ["Mg", 0.0228, 0.0428, 0.6855], ["O", 0.7074, 0.6573, 0.2554], ["Si", 0.7909, 0.5367, 0.7402], ["O", 0.114, 0.2108, 0.505], ["O", 0.583, 0.8218, 0.527], ["Mg", 0.9228, 0.7243, 0.5019], ["Si", 0.2111, 0.9257, 0.7321], ["Mg", 0.4167, 0.9394, 0.6216], ["Mg", 0.1796, 0.2804, 0.595], ["Si", 0.6115, 0.2765, 0.629], ["Si", 0.0822, 0.7133, 0.3923], ["O", 0.6004, 0.722, 0.6275], ["N", 0.3769, 0.343, 0.8005], ["Mg", 0.3988, 0.8622, 0.4271], ["Si", 0.6604, 0.1253, 0.8177], ["Mg", 0.3927, 0.595, 0.6108], ["Mg", 0.5302, 0.5861, 0.2937], ["Mg", 0.8728, 0.8419, 0.2685], ["Mg", 0.423, 0.8273, 0.2843], ["O", 0.1553, 0.4014, 0.2252], ["O", 0.9912, 0.857, 0.8681], ["Mg", 0.3095, 0.0283, 0.3468], ["O", 0.4278, 0.9362, 0.5006], ["N", 0.8637, 0.037, 0.4983], ["O", 0.9172, 0.7841, 0.5962], ["O", 0.422, 0.7642, 0.3637], ["Si", 0.1557, 0.3815, 0.7065], ["N", 0.0535, 0.5991, 0.6335], ["O", 0.9136, 0.4955, 0.726], ["O", 0.4229, 0.3934, 0.3147], ["Si", 0.0201, 0.0408, 0.4847], ["H", 0.039, 0.7949, 0.2008], ["H", 0.7145, 0.6046, 0.2262], ["H", 0.1551, 0.3174, 0.2364], ["H", 0.5615, 0.8405, 0.1957], ["H", 0.8076, 0.0126, 0.8813], ["H", 0.0317, 0.2802, 0.8682], ["H", 0.4028, 0.5726, 0.9141], ["H", 0.3736, 0.3047, 0.8383]]}, "definitions": "The barrier for holes is the channel's valence edge less the insulator's, and that for electrons is the insulator's conduction edge less the channel's. By our own rule, the glass's valence edge passes over one filled level for every 20 anions, which in oxides usually puts it 0.2 to 0.7 eV under the highest, and with nitrogen can put it further. Its conduction edge passes over up to as many empty levels that are spread over fewer than ten atoms.", "notes_on_the_results": {"caveats": ["The barriers rest on the dipoles of the film's faces, which the potential and the assumed amount of hydrogen set, and the standard errors leave that out. The potential feels no long-range field, and nothing keeps a film unpolarised. So a stack's barriers are for the film's middle, between faces whose own can differ by up to 1 eV in the stacks that count. An insulator that is grown on a sheet may meet it quite differently, and its screening of the sheet's gap isn't included."]}, "run_times": ["r²SCAN and HSE06 on the channel in our DFT code, 2 runs (3 to 12 atoms): 22 to 28 s each on 16 vCPUs (AMD EPYC, Intel Xeon).", "melt, quench and vibrations of the glass with PET-MAD, 6 runs (126 atoms): 2,773 to 2,915 s each on 4 vCPUs (AMD EPYC).", "r²SCAN relaxation of the glass in our DFT code, 6 runs (126 atoms): 111 to 414 s each on 16 vCPUs (AMD EPYC).", "levels of the glass in our DFT code, once with HSE06 and twice with dielectric-dependent PBE0, 6 runs (126 atoms): 285 to 457 s each on 16 vCPUs (AMD EPYC).", "melt and quench of the film with PET-MAD, 16 runs (148 atoms): 2,473 to 2,885 s each on 4 vCPUs (AMD EPYC).", "relaxation of the sheet on the film with PET-MAD and D3, 16 runs (184 atoms): 605 to 832 s each on 4 vCPUs (AMD EPYC).", "r²SCAN+rVV10 relaxation of the stack in our DFT code, 16 runs (184 atoms): 73 to 186 s each on 16 vCPUs (AMD EPYC, Intel Xeon)."]}